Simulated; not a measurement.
{"property": "hyperfine couplings of a paramagnetic defect, as ESR and ENDOR would see them", "host": "rutile SnO₂", "formula": "SnO2", "defect": "N on a site of O next to N on a site of O", "symbol": "N_O–N_O", "charge": 1, "spin_S": "1/2", "method": "Every coupling is calculated by DFT, and not measured, in the plane-wave PAW program VASP 6.6.1 (a patched build), with the tensors as in Szász, Hornos, Marsman and Gali (Phys. Rev. B 88, 075202). Each is under its method's name: the screened hybrid HSE06; DD-PBE0, an unscreened hybrid with a share of 1/ε∞ = 0.243 of exact exchange (with ε∞ from r²SCAN in our DFT code); the meta-GGA r²SCAN; or the GGA PBEsol. With less exact exchange a trapped carrier tends to spread further. The cell has 120 sites, on r²SCAN's lattice from our DFT code, with one mean-value k-point, a cutoff of 400 eV and the PAW files N, O and Sn_d_GW. The starting structure and the spin came from an earlier search over sites, shapes and spins, in r²SCAN and HSE06 in our DFT code. HSE06 relaxed it at that spin, aiming at forces under 0.05 eV/Å. Each method was then made self-consistent at that one structure and spin, from HSE06's orbitals. To show the one k-point's error, which is probably smaller in the hybrids, PBEsol was also run on a 2×2×2 Monkhorst–Pack mesh. The contact term includes VASP's perturbative term for the core's polarisation at N and O, which VASP finds with a GGA's potential in every method. It leaves out the frozen core's polarisation at Sn. The calculation is scalar-relativistic, with no spin–orbit coupling, and so has no g shift and no orbital term. It has no vibrations either. Nuclear spins, moments and abundances are from EasySpin's table, after Stone (IAEA INDC(NDS)-0658 and 0650).", "lab_check": "For nuclei other than transition-metal guests' own, the method passed its check against 73 measured couplings of 45 centres: HSE06's median error in a coupling's size was 7%, with 65 within 30%. DD-PBE0's was 7%, r²SCAN's 10% and PBEsol's 19%. HSE06's median error in 16 measured quadrupole couplings' sizes was 8%, and 58 of 71 centres had the point group of their source's model. Signs weren't checked, and many of the measured values were read from abstracts or from others' tables. Another 8 measured centres have no finished calculation.", "known_error": "In tests in HSE06 on a few centres, the largest coupling of the atom with the most spin changed by up to 7% in a cell twice as large (5 centres, in SiC, AlN, Si₃N₄ and HfO₂), by up to 3% with a higher cutoff and finer grids (9 centres), and by under 1% when relaxed further (10). In the first two of those tests, weaker couplings changed by up to 11% and 6%. All of those were at the Γ point. For five more centres in smaller cells of InGaZnO₄, In₂O₃ and ZnO, three of them at a mean-value point, the higher cutoff and finer grids changed none by over 4%. In narrower gaps the spin reaches further, and the errors are larger: for Se⁺ in Si, in PBEsol, 512 sites on a mesh changed the nearest Si's coupling by about 20%, and a weaker one by over a factor of two. Each PAW file was tested on a few small radicals or free ions, against all-electron X2C in PySCF in the same functional, with the coupling's operator by our own code. Each isotope below has VASP's error in a for the worst test with s-like spin, and for the worst with pure p or d spin, whose a comes from polarisation alone, where there was such a test. Those errors are percentages of the all-electron HSE06 value, and a positive one lies on the side away from zero. With p or d spin, much of r²SCAN's and PBEsol's difference from HSE06 in a is this error in the core's treatment, so b and the atoms' spins compare the functionals more fairly. The field gradients weren't tested in that way. Quadrupole couplings of B, Zn, Ga, Ge and In may be somewhat off. Searching 61 defects again, with three times the random moves, found a lower state at 7 of their 183 stable charges (4%).", "definitions": "Couplings are for H = S·A·I, with the state's whole spin S, and include the sign of the isotope's magnetic moment. The isotropic part a is the contact term. The axial part b is half of the dipolar principal value of largest size, so an axial tensor has a + 2b along its axis and a − b across it. At g = 2, 28.0 MHz splits a line by 1 mT. Vzz is the electric field gradient's principal value of largest size, and η is |Vxx − Vyy|/|Vzz|. In the methods other than HSE06, b and Vzz are from the principal values whose axes lie nearest to HSE06's. An atom's spin is the net spin, in electrons, of all the space that is nearer to it than to any other atom, so a vacancy's is shared among its neighbours. The parts by angular momentum are those within its PAW sphere, which misses much of a diffuse orbital and can take in some of a neighbour's. Places are in Å from the defect's middle. They and the axes are in the Cartesian frame of the primitive cell below. A small v is a vacancy.", "notes": ["In the search this charge was never the lowest, at any Fermi level in the gap, so it would be seen only out of equilibrium, as after light or irradiation."], "structure_in_HSE06": {"in_words": "One N lies 0.50 Å from a 3-fold site of O, with 1 N at 1.42 Å, 3 Sn at 2.14 to 2.23 Å and 1 O at 2.60 Å. One N lies between the sites, with 1 N at 1.42 Å, 2 Sn at 2.09 to 2.13 Å and 2 O at 2.62 to 2.68 Å. A 3-fold site of O is empty, 2.47 Å from the N and 1.09 Å from the N. Those two atoms are 1.42 Å apart.", "atoms_as_element_x_y_z_spin": ["N -1.05 0.21 0.73 0.18", "N 0.13 -0.14 0.01 0.67", "Sn -0.63 1.62 -0.83 0.00", "Sn 1.80 -1.03 0.99 0.00", "Sn -0.49 1.37 2.47 0.02", "Sn -2.86 -1.08 0.84 0.03", "Sn 1.94 -1.12 -2.45 0.00", "O 2.67 -1.84 -0.72 0.00", "O 0.34 2.40 0.84 0.04", "O 0.42 -2.58 0.91 0.02", "O 1.00 -0.04 2.61 0.00", "O 3.21 0.46 -2.31 0.00", "O -2.01 -2.00 -0.78 0.01", "O 3.23 0.47 0.86 0.00", "O 0.39 -2.42 -2.31 0.00"]}, "spin_on_all_atoms_by_element": {"HSE06": {"N": 0.85, "O": 0.11, "Sn": 0.04}, "DD-PBE0": {"N": 0.85, "O": 0.11, "Sn": 0.04}, "r²SCAN": {"N": 0.83, "O": 0.12, "Sn": 0.04}, "PBEsol": {"N": 0.78, "O": 0.16, "Sn": 0.05}, "PBEsol on the mesh": {"N": 0.78, "O": 0.17, "Sn": 0.05}}, "isotopes": {"¹⁴N": {"I": "1", "γ/2π_MHz/T": 3.078, "Q_barn": 0.02044, "natural_abundance_percent": 99.632, "tests_on_radicals": {"with s-like spin": {"all_electron_a_in_HSE06_MHz": 127, "VASP's_error_percent": {"HSE06": 2, "r²SCAN": 13, "PBEsol": 5}}, "with pure p spin": {"all_electron_a_in_HSE06_MHz": 26.2, "VASP's_error_percent": {"HSE06": 6, "r²SCAN": 67, "PBEsol": 22}}, "VASP's_error_in_b_in_HSE06_percent": 3}}, "¹¹⁹Sn": {"I": "1/2", "γ/2π_MHz/T": -15.966, "natural_abundance_percent": 8.59, "tests_on_radicals": {"with s-like spin": {"all_electron_a_in_HSE06_MHz": -4108, "VASP's_error_percent": {"HSE06": -2, "r²SCAN": -3, "PBEsol": 4}}, "with pure p spin": {"all_electron_a_in_HSE06_MHz": -1134, "VASP's_error_percent": {"HSE06": -9, "r²SCAN": -22, "PBEsol": 8}}, "VASP's_error_in_b_in_HSE06_percent": 0}}, "¹⁷O": {"I": "5/2", "γ/2π_MHz/T": -5.774, "Q_barn": -0.0256, "natural_abundance_percent": 0.038, "tests_on_radicals": {"with s-like spin": {"all_electron_a_in_HSE06_MHz": -275, "VASP's_error_percent": {"HSE06": 3, "r²SCAN": 15, "PBEsol": 6}}, "with pure p spin": {"all_electron_a_in_HSE06_MHz": -58.8, "VASP's_error_percent": {"HSE06": 5, "r²SCAN": 69, "PBEsol": 19}}, "VASP's_error_in_b_in_HSE06_percent": 2}}}, "about_the_shells": "No symmetry was imposed on the runs. The approximate point group has those of the crystal's operations that keep the nearby atoms within 0.07 Å (0.2 Å in a flexible network, if its bonds match), and the main spins and their couplings within 15%, in HSE06 or on a mesh if one was run. Spins and tensors are averaged over it, since the supercell and its k-point often have less symmetry than the defect. Where they split like nuclei by more than that, the group found is too low. A shell is the nuclei of one element that lie about as far from the defect's middle and whose principal values match within about 5% of the largest, by symmetry or by chance. Its values are their mean, and its place, neighbours and axis are those of one of them. Only the defect's own atoms, those with the most spin and the most strongly coupled are given, and none that lies nearly as close to the defect's image in the next cell. The values are for one frozen structure, whose spin can be gathered on fewer atoms than ESR finds. A real centre that hops or tunnels between like distortions shows their average, and one on another of the host's sites may differ.", "approximate_point_group": "C1", "shells": [{"nucleus": "¹⁴N", "count": 1, "role": "the defect's own and the one with the most spin in HSE06", "place_Å": "0.13 -0.14 0.01", "neighbours": "1 N at 1.42 Å and 2 Sn at 2.09 to 2.13 Å", "spin_on_each_atom": {"HSE06": 0.671, "DD-PBE0": 0.67, "r²SCAN": 0.658, "PBEsol": 0.582, "PBEsol on the mesh": 0.581}, "spin_in_its_sphere_in_HSE06": {"s": 0.02, "p": 0.452}, "isotropic_a_MHz": {"HSE06": 33.9, "DD-PBE0": 33.5, "r²SCAN": 53.1, "PBEsol": 21.2, "PBEsol on the mesh": 21.0}, "core's_part_of_a_in_HSE06_MHz": -34.8, "axial_b_MHz": {"HSE06": 34.1, "DD-PBE0": 34.1, "r²SCAN": 34.2, "PBEsol": 29.1, "PBEsol on the mesh": 29.0}, "principal_values_in_HSE06_MHz": [102, -1.36, 0.98], "axis_of_b_in_HSE06": "0.34 0.89 0.29", "quadrupole_coupling_eQVzz/h_MHz": {"HSE06": -4.31, "DD-PBE0": -4.32, "r²SCAN": -4.31, "PBEsol": -3.86, "PBEsol on the mesh": -3.83}, "η_in_HSE06": 0.45}, {"nucleus": "¹⁴N", "count": 1, "role": "the defect's own", "place_Å": "-1.05 0.21 0.73", "from_the_nearest_atom_with_the_most_spin_Å": 1.42, "neighbours": "1 N at 1.42 Å and 3 Sn at 2.14 to 2.23 Å", "spin_on_each_atom": {"HSE06": 0.179, "DD-PBE0": 0.179, "r²SCAN": 0.177, "PBEsol": 0.2, "PBEsol on the mesh": 0.199}, "spin_in_its_sphere_in_HSE06": {"s": 0.002, "p": 0.104}, "isotropic_a_MHz": {"HSE06": 1.36, "DD-PBE0": 1.22, "r²SCAN": 8.14, "PBEsol": 1.44, "PBEsol on the mesh": 1.16}, "core's_part_of_a_in_HSE06_MHz": -8.58, "axial_b_MHz": {"HSE06": 9.67, "DD-PBE0": 9.68, "r²SCAN": 9.5, "PBEsol": 10.0, "PBEsol on the mesh": 9.92}, "principal_values_in_HSE06_MHz": [20.7, -8.67, -7.93], "axis_of_b_in_HSE06": "0.31 0.95 0.02", "quadrupole_coupling_eQVzz/h_MHz": {"HSE06": 4.02, "DD-PBE0": 4.02, "r²SCAN": 4.1, "PBEsol": 3.52, "PBEsol on the mesh": 3.52}, "η_in_HSE06": 0.97}, {"nucleus": "¹¹⁹Sn", "count": 1, "place_Å": "-2.86 -1.08 0.84", "from_the_nearest_atom_with_the_most_spin_Å": 3.24, "neighbours": "5 O at 2.05 to 2.07 Å and 1 N at 2.23 Å", "spin_on_each_atom": {"HSE06": 0.028, "DD-PBE0": 0.028, "r²SCAN": 0.029, "PBEsol": 0.031, "PBEsol on the mesh": 0.031}, "spin_in_its_sphere_in_HSE06": {"s": 0.015, "p": 0.016, "d": 0.011, "f": 0.001}, "isotropic_a_MHz": {"HSE06": -676, "DD-PBE0": -679, "r²SCAN": -787, "PBEsol": -888, "PBEsol on the mesh": -907}, "axial_b_MHz": {"HSE06": -38.7, "DD-PBE0": -38.8, "r²SCAN": -37.1, "PBEsol": -38.0, "PBEsol on the mesh": -37.9}, "principal_values_in_HSE06_MHz": [-753, -639, -636], "axis_of_b_in_HSE06": "0.82 0.58 -0.05"}, {"nucleus": "¹¹⁹Sn", "count": 1, "place_Å": "-0.49 1.37 2.47", "from_the_nearest_atom_with_the_most_spin_Å": 2.95, "neighbours": "5 O at 2.05 to 2.10 Å and 1 N at 2.17 Å", "spin_on_each_atom": {"HSE06": 0.017, "DD-PBE0": 0.017, "r²SCAN": 0.017, "PBEsol": 0.016, "PBEsol on the mesh": 0.016}, "spin_in_its_sphere_in_HSE06": {"s": 0.01, "p": 0.01, "d": 0.007, "f": 0.001}, "isotropic_a_MHz": {"HSE06": -450, "DD-PBE0": -448, "r²SCAN": -492, "PBEsol": -466, "PBEsol on the mesh": -426}, "axial_b_MHz": {"HSE06": -25.4, "DD-PBE0": -25.3, "r²SCAN": -23.9, "PBEsol": -21.8, "PBEsol on the mesh": -22.0}, "principal_values_in_HSE06_MHz": [-500, -425, -423], "axis_of_b_in_HSE06": "0.39 0.45 0.80"}, {"nucleus": "¹¹⁹Sn", "count": 1, "place_Å": "-0.63 1.62 -0.83", "from_the_nearest_atom_with_the_most_spin_Å": 2.09, "neighbours": "4 O at 1.96 to 2.08 Å and 2 N at 2.09 to 2.14 Å", "spin_on_each_atom": {"HSE06": 0.003, "DD-PBE0": 0.003, "r²SCAN": 0.002, "PBEsol": 0.008, "PBEsol on the mesh": 0.008}, "spin_in_its_sphere_in_HSE06": {"s": -0.007, "p": -0.002, "d": 0.013, "f": 0.004}, "isotropic_a_MHz": {"HSE06": 336, "DD-PBE0": 332, "r²SCAN": 353, "PBEsol": 233, "PBEsol on the mesh": 233}, "axial_b_MHz": {"HSE06": -14.4, "DD-PBE0": -14.5, "r²SCAN": -13.4, "PBEsol": -16.5, "PBEsol on the mesh": -16.3}, "principal_values_in_HSE06_MHz": [354, 347, 307], "axis_of_b_in_HSE06": "0.90 -0.37 -0.21"}, {"nucleus": "¹¹⁹Sn", "count": 1, "place_Å": "1.80 -1.03 0.99", "from_the_nearest_atom_with_the_most_spin_Å": 2.13, "neighbours": "5 O at 2.03 to 2.08 Å and 1 N at 2.13 Å", "spin_on_each_atom": {"HSE06": -0.005, "DD-PBE0": -0.005, "r²SCAN": -0.006, "PBEsol": -0.003, "PBEsol on the mesh": -0.003}, "spin_in_its_sphere_in_HSE06": {"s": -0.007, "p": -0.006, "d": 0.001, "f": 0.003}, "isotropic_a_MHz": {"HSE06": 331, "DD-PBE0": 327, "r²SCAN": 375, "PBEsol": 329, "PBEsol on the mesh": 317}, "axial_b_MHz": {"HSE06": 8.94, "DD-PBE0": 8.87, "r²SCAN": 9.52, "PBEsol": 6.6, "PBEsol on the mesh": 6.55}, "principal_values_in_HSE06_MHz": [349, 324, 321], "axis_of_b_in_HSE06": "0.73 -0.43 0.54"}, {"nucleus": "¹⁷O", "count": 1, "place_Å": "-1.99 -1.97 2.48", "from_the_nearest_atom_with_the_most_spin_Å": 3.73, "neighbours": "3 Sn at 2.06 Å", "spin_on_each_atom": {"HSE06": 0.016, "DD-PBE0": 0.016, "r²SCAN": 0.018, "PBEsol": 0.025, "PBEsol on the mesh": 0.025}, "spin_in_its_sphere_in_HSE06": {"s": 0.001, "p": 0.014}, "isotropic_a_MHz": {"HSE06": -7.85, "DD-PBE0": -7.81, "r²SCAN": -9.34, "PBEsol": -9.19, "PBEsol on the mesh": -9.43}, "core's_part_of_a_in_HSE06_MHz": 2.25, "axial_b_MHz": {"HSE06": -2.94, "DD-PBE0": -2.95, "r²SCAN": -3.29, "PBEsol": -4.21, "PBEsol on the mesh": -4.16}, "principal_values_in_HSE06_MHz": [-13.7, -4.99, -4.84], "axis_of_b_in_HSE06": "-0.03 -0.66 0.75", "quadrupole_coupling_eQVzz/h_MHz": {"HSE06": 6.7, "DD-PBE0": 6.68, "r²SCAN": 6.42, "PBEsol": 6.52, "PBEsol on the mesh": 6.48}, "η_in_HSE06": 0.04}, {"nucleus": "¹⁷O", "count": 1, "place_Å": "0.34 2.40 0.84", "from_the_nearest_atom_with_the_most_spin_Å": 2.68, "neighbours": "3 Sn at 2.04 to 2.10 Å", "spin_on_each_atom": {"HSE06": 0.036, "DD-PBE0": 0.036, "r²SCAN": 0.041, "PBEsol": 0.05, "PBEsol on the mesh": 0.05}, "spin_in_its_sphere_in_HSE06": {"p": 0.03}, "isotropic_a_MHz": {"HSE06": 4.92, "DD-PBE0": 5.02, "r²SCAN": 0.94, "PBEsol": 2.76, "PBEsol on the mesh": 2.95}, "core's_part_of_a_in_HSE06_MHz": 5.37, "axial_b_MHz": {"HSE06": -7.05, "DD-PBE0": -7.06, "r²SCAN": -7.74, "PBEsol": -8.6, "PBEsol on the mesh": -8.44}, "principal_values_in_HSE06_MHz": [12.6, 11.3, -9.17], "axis_of_b_in_HSE06": "-0.64 0.36 0.68", "quadrupole_coupling_eQVzz/h_MHz": {"HSE06": 6.47, "DD-PBE0": 6.45, "r²SCAN": 6.15, "PBEsol": 6.23, "PBEsol on the mesh": 6.2}, "η_in_HSE06": 0.17}], "agreement_between_methods": {"about": "Each is against HSE06. The overlap is 1 − Σ|s − s′|/Σ(|s| + |s′|) over all atoms, and is 1 where their spins are the same. The counts and the mean are over the shells above that have a principal value of 5 MHz or more in HSE06, and the mean is of the changes' sizes, in the principal value whose axis lies nearest to that of HSE06's largest. DD-PBE0 has nearly HSE06's share of exact exchange in this host, so their agreement is little test.", "DD-PBE0": {"overlap_of_the_atoms'_spins": 1.0, "shells_with_the_same_sign_of_a": "8 of 8", "same_strongest_shell": true, "mean_change_in_the_largest_principal_value_percent": 1}, "r²SCAN": {"overlap_of_the_atoms'_spins": 0.98, "shells_with_the_same_sign_of_a": "8 of 8", "same_strongest_shell": true, "mean_change_in_the_largest_principal_value_percent": 16}, "PBEsol": {"overlap_of_the_atoms'_spins": 0.91, "shells_with_the_same_sign_of_a": "8 of 8", "same_strongest_shell": true, "mean_change_in_the_largest_principal_value_percent": 15}}, "host_crystal": {"space_group": "P4_2/mnm", "primitive_cell_Å": ["0.0000 0.0000 3.2007", "4.7596 0.0000 0.0000", "0.0000 4.7596 0.0000"], "supercell_matrix": [[-2, 2, -1], [2, -1, -2], [-2, -2, 1]], "nearest_image_Å": 12.4}, "run_times": ["a rough start in PBEsol or PBEsol+U, an HSE06 relaxation, and the couplings in HSE06 and then in the three other methods, and in PBEsol on a mesh, in VASP (120 atoms): 11,001 s on 16 vCPUs (AMD EPYC)."]}